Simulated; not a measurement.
{"formula": "Rb2B4O7", "space_group": "P-1", "property": "orbital make-up of the electronic states", "method": {"name": "r²SCAN, with Löwdin's projections of the states", "program": "our DFT code", "known_error": "In our tests on 61 crystals, our DFT code and VASP agreed within 0.05 eV on a centre and 1 point on a share nine times in ten, but another choice of orbitals often changes a share by 10 to 60% of itself, and typically moves a centre by 0.1 eV, or by 0.3 for an early metal's d and 0.7 for a metal's p."}, "notes": ["Our DFT code projects the states on free atoms' orbitals, made orthogonal by Löwdin's method, and our own script averages over energy, so counts and shares are approximate.", "A shell's centre is the mean energy of the middle 80% of its filled states, over all its element's atoms, and its marks are the means around their 10% and 90% points. Its count includes its share of the bonds, so a formally empty shell has one too.", "What a shell has below the lowest energy that is counted, as in the 2s bands of N, O and F, is left out, so its count can be short.", "Energies are from the valence-band top, and states are counted down to −12 eV, or −17 for Rb 4p. A shell may have gaps between its marks, so its centre is a mean and needn't be a level. Weight in a distant band can pull a mark far out, and the centre too.", "The shares of the highest filled and the lowest empty state are means over any states that are degenerate with them. Those within 0.3 eV can differ, since a flatter band nearby can outweigh that state.", "These states are calculated without spin–orbit coupling, which would split Rb 4p.", "The remaining notes are on the crystal's structure and ground state.", "The gap in r²SCAN is typically 20 to 30% too narrow, by our tests."], "caution": "Some of these results are doubtful; see the notes after them.", "values": {"filled_shells": {"Rb 4p": {"electrons_per_atom": 6.0, "centre_eV": -8.87, "lower_mark_eV": -9.5, "upper_mark_eV": -8.1}, "B 2p": {"electrons_per_atom": 1.1, "centre_eV": -5.12, "lower_mark_eV": -7.8, "upper_mark_eV": -2.4}, "O 2p": {"electrons_per_atom": 5.0, "centre_eV": -2.94, "lower_mark_eV": -7.3, "upper_mark_eV": -0.5}}, "shares_within_0.3_eV_of_the_valence_band_top_percent": {"O 2p": 97, "B 2p": 1, "the rest": 2}, "shares_within_0.3_eV_of_the_conduction_band_bottom_percent": {"O 2p": 3, "B 2p": 1, "the rest": 96}, "shares_of_the_highest_filled_state_percent": {"O 2p": 98, "B 2p": 1, "the rest": 2}, "shares_of_the_lowest_empty_state_percent": {"O 2p": 1, "B 2p": 1, "the rest": 98}}, "structure": {"cell": {"a": 6.656, "b": 9.861, "c": 10.642, "alpha": 89.27, "beta": 76.62, "gamma": 78.69}, "sites": [["Rb", "2i", 0.1383, 0.124, 0.0501], ["Rb", "2i", 0.1682, 0.5201, 0.125], ["Rb", "2i", 0.259, 0.6205, 0.5079], ["Rb", "2i", 0.2624, 0.9906, 0.406], ["B", "2i", 0.0624, 0.1616, 0.7403], ["B", "2i", 0.1978, 0.2906, 0.5521], ["B", "2i", 0.2967, 0.9136, 0.7351], ["B", "2i", 0.3361, 0.3104, 0.7495], ["B", "2i", 0.3528, 0.793, 0.1474], ["B", "2i", 0.3709, 0.5588, 0.8025], ["B", "2i", 0.4052, 0.2919, 0.3202], ["B", "2i", 0.4318, 0.7743, 0.8987], ["O", "2i", 0.0328, 0.2346, 0.6203], ["O", "2i", 0.1401, 0.8441, 0.1687], ["O", "2i", 0.1644, 0.0165, 0.6902], ["O", "2i", 0.1865, 0.2268, 0.8054], ["O", "2i", 0.2101, 0.3064, 0.4218], ["O", "2i", 0.2756, 0.4471, 0.8214], ["O", "2i", 0.2973, 0.9017, 0.8632], ["O", "2i", 0.3152, 0.6579, 0.9004], ["O", "2i", 0.3375, 0.333, 0.6102], ["O", "2i", 0.3689, 0.2547, 0.1982], ["O", "2i", 0.43, 0.8191, 0.643], ["O", "2i", 0.4417, 0.7522, 0.2494], ["O", "2i", 0.4764, 0.7875, 0.0247], ["O", "2i", 0.4827, 0.4255, 0.3087]], "relaxed_in": "r²SCAN", "starting_structure": "a calculated one from the Materials Project"}, "ground_state": {"method": "r²SCAN", "program": "our DFT code", "energy_above_hull_meV_per_atom": 0, "magnetic_order": "none"}, "notes_on_the_results": {"notes": ["The highest energy at which Rb 4p holds most of the states is −8.28 eV, with no empty range between that and the next filled states.", "The rest of the states lies in shells that aren't named, such as most elements' outer s, or in no orbital, as between the atoms. At the conduction-band bottom it is so large that the named shells are a poor description. Most metals' empty p shells aren't projected on, so their neighbours' counts and shares take in part of that weight."]}, "run_times": {"this_property": ["Our DFT code, r²SCAN single point with density of states (52 atoms, 36 k-points, 324-point k-mesh for the density of states): 3.3 min on 16 vCPUs (AMD EPYC)."]}}